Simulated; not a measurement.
{"formula": "PbZr3O8", "space_group": "I-42m", "property": "relaxed structure and formation energy", "method": {"name": "r²SCAN", "program": "our DFT code", "known_error": "On oxides and halides in our tests, it missed measured formation enthalpies by 0.07 eV per atom and volumes by 1% on average. Its competing phases and elements may have used any of our builds. Put on one zero, their energies agreed within 0.13 meV per atom in nine of ten, but about one magnetic run in fifty ended in another state."}, "notes": ["A learned potential took the relaxation's first steps, and DFT finished it. No distortion of lower symmetry was looked for, except any that an order of spins or orbitals brings, so the crystal may be unstable against one.", "The values with spin–orbit coupling rest on a further run, with no atom moved. All the others leave it out. In our tests on six compounds, our DFT code and VASP differed by 0.01 eV per atom on average in the coupling's effect on the formation energy.", "The hull is built from a list of measured and predicted phases of these elements, in the same method. Most of those were relaxed by a learned potential and then loosely by DFT, which in a few left the potential's cell as it was.", "In our tests the cohesive energies of 22 transition metals missed by 0.4 eV per atom on average, and a compound carries its elements' errors in proportion.", "Without spin–orbit coupling, which lowers free atoms of Tl, Pb, Bi and Po, the cohesive energy is too high.", "A label such as Zr1 counts that element's sites, in the structure's order.", "The formation energy is relative to fcc Pb, ω-Zr (lower in r²SCAN than its usual form) and O₂ molecules.", "Our list of phases has no other structure of this formula, so none was compared.", "The gap in r²SCAN is typically 20 to 30% too narrow, by our tests."], "structure": {"cell": {"a": 5.143, "c": 10.653}, "sites": [["Pb", "2a", 0, 0, 0], ["Zr", "2b", 0, 0, 0.5], ["Zr", "4d", 0, 0.5, 0.25], ["O", "8i", 0.2284, 0.2284, 0.3429], ["O", "8i", 0.2474, 0.2474, 0.0982]], "relaxed_in": "r²SCAN", "before_relaxation": {"source": "a guess, made by putting other elements into another crystal's structure, and relaxing or resizing it with learned potentials", "space_group": "I-42m", "cell": {"a": 5.134, "c": 10.675}, "sites": [["Pb", "2a", 0, 0, 0], ["Zr", "2b", 0, 0, 0.5], ["Zr", "4d", 0, 0.5, 0.25], ["O", "8i", 0.2314, 0.2314, 0.3433], ["O", "8i", 0.2489, 0.2489, 0.0985]]}}, "values": {"formation_energy_eV_per_atom": -3.003, "energy_above_hull_meV_per_atom": 45, "cohesive_energy_eV_per_atom": 6.55, "band_gap_eV": 2.67, "gap_is_direct": false, "least_direct_gap_eV": 2.71, "density_g_per_cm3": 7.18, "volume_Å3_per_atom": 11.74, "magnetic_order": "none", "formation_energy_with_spin_orbit_eV_per_atom": -2.983, "band_gap_with_spin_orbit_eV": 2.69, "least_direct_gap_with_spin_orbit_eV": 2.73, "dimensions_of_bonding": 3, "is_polar": false, "nearest_neighbours_Å": {"Pb–O": 2.08, "Zr–O": 2.08}, "neighbours": {"Pb": "8 O (4 at 2.08 and 4 at 2.59 Å) [PbO₄ tetrahedron, angles 105 to 120°]", "Zr1": "8 O (4 at 2.11 and 4 at 2.36 Å)", "Zr2": "8 O (4 at 2.08 and 4 at 2.43 Å)", "O1": "3 Zr (2 at 2.08 and 1 at 2.36 Å, the nearest two 122° apart) and 1 Pb at 2.59 Å", "O2": "1 Pb at 2.08 Å and 3 Zr (1 at 2.11 and 2 at 2.43 Å)"}, "shortest_distances_of_other_pairs_Å": {"Pb–Zr": 3.64, "Zr–Zr": 3.64}, "lowest_mixture_of_other_formulas": [{"formula": "ZrO2", "space_group": "P2_1/c", "share_of_atoms": 0.75, "formation_energy_eV_per_atom": -3.742, "structure_is_from": "the Materials Project"}, {"formula": "PbO2", "space_group": "P4_2/mnm", "share_of_atoms": 0.25, "formation_energy_eV_per_atom": -0.964, "structure_is_from": "the Materials Project"}], "energy_above_that_mixture_meV_per_atom": 45}, "notes_on_the_results": {"notes": ["Through its 8 O, Pb shares edges with 12 Zr. Through its 8 O, each Zr shares edges with 4 Pb and 8 Zr.", "The relaxed crystal is itself among the listed phases, one built by analogy with a form of Zr₃GeO₈.", "No moments survive from a start with parallel spins.", "The band gap is indirect, from the zone-boundary point k = (0, 0, 1) to Γ. The least direct gap lies at Γ. Here k is in the reciprocal axes of the conventional cell."]}, "run_times": {"relaxation_and_ground_state": ["The learned potential PET-MAD, first guess at the structure, which DFT may not use (12 atoms): 13 s on 4 vCPUs (Intel Xeon).", "Our DFT code, r²SCAN single point, 3 runs (12 atoms): from 7 s (75 k-points) to 13 s (75 k-points, spin-polarised) on 4 vCPUs (AMD EPYC), summing to 30 s.", "Our DFT code, r²SCAN relaxation (12 atoms, 75 k-points, 5 steps): 9 s on 4 vCPUs (AMD EPYC).", "Our DFT code, r²SCAN single point with band energies, 2 runs (12 atoms, 75 k-points): 6 s (bands at 6 k-points) and 13 s (bands at 55 k-points) on 4 vCPUs (AMD EPYC).", "Our DFT code, r²SCAN+SOC single point with band energies (12 atoms, 75 k-points, bands at 7 k-points): 20 s on 4 vCPUs (AMD EPYC).", "Together these used 6.1 vCPU-minutes."]}}